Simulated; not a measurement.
{"formula": "LiPN2", "space_group": "I-42d", "property": "band gap under pressure", "method": {"name": "r²SCAN, from cells of slightly less and more volume with the shape and atoms relaxed, at 0 K", "program": "dft", "known_error": "In our tests of r²SCAN on nine mostly stiff crystals without moments, the gap's dE/d ln V was on average 1.0 eV from the measured one and its dE/dP 7 meV per GPa, though a soft crystal's error per GPa can be many times that."}, "notes": ["The remaining notes are on the crystal's structure and ground state.", "The gap in r²SCAN is typically 20 to 30% too narrow, by our tests."], "structure": {"cell": {"a": 4.527, "c": 7.252}, "sites": [["Li", "4a", 0, 0, 0], ["P", "4b", 0, 0, 0.5], ["N", "8d", 0.3314, 0.25, 0.125]], "relaxed_in": "r²SCAN", "starting_structure": "a measured one from the Crystallography Open Database"}, "values": {"gap_slope_with_pressure_meV_per_GPa": -8.3, "gap_slope_with_log_volume_eV": 1.21, "least_direct_gap_slope_with_log_volume_eV": 2.5, "hydrostatic_bulk_modulus_GPa": 145}, "ground_state": {"method": "r²SCAN", "program": "dft", "energy_above_hull_meV_per_atom": 0, "band_gap_eV": 4.35, "magnetic_order": "none"}, "notes_on_the_results": {"notes": ["With 2% less and more volume (steps of 0.02 in ln V), and the shape and atoms relaxed, the pressure changes by +3.01 and −2.78 GPa, which is a bulk modulus of 145 GPa. Each 1% of volume changes a by 0.39% and c by 0.22%.", "The r²SCAN gap changes by −25 meV when squeezed and by +24 meV when stretched, so dE/d ln V is 1.21 eV and dE/dP is −8.3 meV per GPa.", "The least direct gap changes by −51 meV when squeezed and by +49 meV when stretched, so its dE/d ln V is 2.50 eV and its dE/dP is −17.2 meV per GPa."]}, "run_times": {"this_property": ["r²SCAN relaxation in a fixed cell, 5 runs (8 atoms, 8×8×8 k-mesh): from 8 s (1 step) to 12 s (3 steps) on 4 vCPUs (AMD EPYC), summing to 49 s.", "r²SCAN single point with band energies, 3 runs (8 atoms, 5×5×5 k-mesh, bands at 49 k-points): 6 s each on 4 vCPUs (AMD EPYC), summing to 18 s.", "Together these used 4.5 vCPU-minutes."]}}